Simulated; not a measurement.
{"formula": "Y(SeO3)F", "space_group": "P2_1/c", "property": "Seebeck coefficient against doping and temperature", "of": {"carriers": "electrons"}, "method": {"name": "Boltzmann equation at a constant relaxation time, on r²SCAN's bands with spin–orbit coupling", "program": "The DFT code and BoltzTraP2 26.3.1", "known_error": "In our only tests with gaps over 1 eV in r²SCAN, on three oxides and TiCoSb, whose gaps reach 2.2 eV, it fell short of all 14 measured coefficients, typically by a third."}, "notes": ["BoltzTraP2 interpolated the bands from 188 k-points that symmetry leaves distinct, and misses further points near the edges by about 1 meV.", "Each mass is that of one parabolic band with as many electrons and the same conductivity or Seebeck coefficient.", "The values without an axis are for grains of all orientations side by side. In so low a symmetry the axes are the conductivity's principal ones, which are found anew at each doping and temperature.", "While one sign of carrier conducts, the coefficient depends on how the relaxation time changes with energy, and not on its length. The second set of values has scattering in proportion to the density of states, which in doped crystals missed measurements by more, nearly always falling short, and sometimes had the wrong sign.", "Doping only moves the Fermi level in the static crystal's bands, which is crude at 10²¹ per cm³. Phonon drag and polarons are left out, and whether the crystal can be so doped or so heated isn't calculated.", "The remaining notes are on the crystal's structure and ground state.", "The gap in r²SCAN is typically 20 to 30% too narrow, by our tests."], "caution": "Some of these results are doubtful; see the notes after them.", "values": {"net_doping_per_cm3": [1e+18, 1e+19, 1e+20, 1e+21], "seebeck_coefficient_microvolt_per_K": {"300 K": [-620, -424, -237, -90], "600 K": [-723, -525, -329, -148], "900 K": [-770, -572, -374, -182]}, "seebeck_coefficient_with_scattering_by_density_of_states_microvolt_per_K": {"300 K": [-524, -328, -152, -36], "600 K": [-642, -445, -252, -89], "900 K": [-707, -509, -313, -134]}, "seebeck_coefficient_by_axis_microvolt_per_K": {"best conducting": {"300 K": [-622, -425, -239, -95], "600 K": [-728, -530, -334, -153], "900 K": [-774, -576, -378, -186]}, "second": {"300 K": [-624, -427, -241, -88], "600 K": [-716, -518, -321, -132], "900 K": [-754, -556, -358, -162]}, "third": {"300 K": [-609, -412, -225, -74], "600 K": [-716, -518, -322, -151], "900 K": [-782, -584, -388, -205]}}, "conductivity_over_relaxation_time_1e18_per_ohm_m_s": {"300 K": [0.016, 0.16, 1.5, 13], "600 K": [0.012, 0.12, 1.2, 10], "900 K": [0.0099, 0.098, 0.97, 8.7]}, "conductivity_over_relaxation_time_by_axis_1e18_per_ohm_m_s": {"best conducting": {"300 K": [0.028, 0.28, 2.7, 23], "600 K": [0.022, 0.22, 2.2, 19], "900 K": [0.018, 0.18, 1.8, 16]}, "second": {"300 K": [0.013, 0.13, 1.2, 11], "600 K": [0.01, 0.099, 0.98, 8.3], "900 K": [0.0075, 0.075, 0.74, 6.4]}, "third": {"300 K": [0.0065, 0.065, 0.62, 4.4], "600 K": [0.0047, 0.047, 0.45, 3.7], "900 K": [0.0038, 0.038, 0.37, 3.3]}}, "fermi_level_above_the_conduction_band_bottom_eV": {"300 K": [-0.11, -0.05, 0.01, 0.12], "600 K": [-0.3, -0.18, -0.06, 0.09], "900 K": [-0.51, -0.34, -0.15, 0.04]}, "conductivity_mass_in_electron_masses": {"300 K": [1.8, 1.8, 1.9, 2.2], "600 K": [2.3, 2.3, 2.3, 2.7], "900 K": [2.9, 2.9, 2.9, 3.2]}, "seebeck_mass_in_electron_masses": {"300 K": [2.7, 2.7, 2.8, 3.2], "600 K": [3.0, 3.0, 3.0, 3.0], "900 K": [2.8, 2.8, 2.8, 2.7]}, "highest_power_factor_over_relaxation_time_1e10_W_per_m_K2_s": {"300 K": 12, "600 K": 23, "900 K": 29}, "doping_at_that_power_factor_per_cm3": {"300 K": 5e+20, "600 K": 8e+20, "900 K": 1e+21}, "seebeck_coefficient_at_that_power_factor_microvolt_per_K": {"300 K": -133, "600 K": -167, "900 K": -182}, "gap_of_these_bands_eV": 4.81}, "structure": {"cell": {"a": 6.589, "b": 6.911, "c": 7.193, "beta": 98.97}, "sites": [["Y", "4e", 0.1407, 0.1399, 0.324], ["Se", "4e", 0.3522, 0.6181, 0.2893], ["O", "4e", 0.1761, 0.032, 0.6495], ["O", "4e", 0.1781, 0.6957, 0.7804], ["O", "4e", 0.488, 0.1848, 0.3602], ["F", "4e", 0.166, 0.1167, 0.0241]], "relaxed_in": "r²SCAN", "starting_structure": "a calculated one from the Materials Project"}, "ground_state": {"method": "r²SCAN", "program": "dft", "energy_above_hull_meV_per_atom": 3, "magnetic_order": "none"}, "notes_on_the_results": {"notes": ["The bands have a gap of 4.81 eV, against a gap of 4.84 eV without spin–orbit coupling.", "Within 0.3 eV of their bottom, the conduction bands have minima at the zone-boundary point k = (0, 0.5, 0.5) (one valley) and at the zone-boundary point k = (0, 0.5, 0.5) (one valley, 0.04 eV higher). Here k is in the reciprocal axes of the conventional cell. Valleys with a barrier of under 15 meV between them count as one.", "The highest power factor is sought among the dopings of 10¹⁷ to 10²¹ per cm³ that give the coefficient the carriers' own sign, and leave the Fermi level within 0.5 eV of the gap. At 900 K it is still rising at one of those limits."]}, "run_times": {"this_property": ["r²SCAN+SOC single point with band energies, 3 runs (24 atoms, 36 k-points): from 37 s (bands at 44 k-points) to 63 s (bands at 92 k-points) on 16 vCPUs (AMD EPYC), summing to 2.6 min.", "BoltzTraP2, band interpolation and Boltzmann transport (24 atoms, 16 bands, 188 irreducible k-points): 5 s on 4 vCPUs (AMD EPYC).", "BoltzTraP2, band interpolation and search for valleys (24 atoms, 16 bands, 188 irreducible k-points): 3 s on 4 vCPUs (AMD EPYC).", "Together these used 42 vCPU-minutes."]}}